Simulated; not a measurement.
{"formula": "HoCoGe2", "space_group": "Cmcm", "property": "surface energy and work function", "of": {"face": "(0 1 0)", "termination": "Ge, with Ho at 1.08 Å beneath it as cut"}, "method": {"name": "r²SCAN on a slab", "program": "our DFT code", "known_error": "In our r²SCAN tests, work functions were 0.2 eV too low on average and up to 0.7 (37 faces of 16 crystals), and five elements' mean surface energies within 21% of measurement; compounds' are untested."}, "notes": ["The surface stress is rough: in our test on one face of a metal, it went from 0.8 to 1.9 N/m with the mesh and the thickness.", "The cut breaks 23.8 Ho–Ge (3.26 Å) and 11.9 Ge–Ge (2.52 Å) bonds per nm², for the two new faces together.", "The slab is bare and stoichiometric. A learned potential (PET-OMat) chose its cut and starting positions, from which r²SCAN relaxed it. A reconstruction may have been missed, and no other thickness was tried.", "The remaining notes are on the crystal's structure and ground state.", "A real form can lie above another if it is made at high pressure or temperature. DFT can also misrank two forms, as r²SCAN puts rutile above anatase, and hcp Co above bcc.", "Ho is calculated as trivalent, with its 4f electrons held in the core, so their moment and levels are left out. Its PAW file is pslibrary's, regenerated with an added f projector that was set by agreement with VASP.", "r²SCAN puts the magnetic metals Cr, Fe and Co too low in energy beside many of their compounds, so one that has been made can seem unstable, most of all where that element is among its competing phases."], "caution": "The crystal's structure or ground state is in some doubt; see the notes after the results.", "values": {"surface_energy_J_per_m2": 1.44, "work_function_eV": 4.79, "tensile_surface_stress_averaged_over_directions_N_per_m": 0.7, "outer_atoms_move_out_from_slab_middle_A": {"Ge": -0.06}}, "structure": {"cell": {"a": 4.094, "b": 16.414, "c": 4.108}, "sites": [["Ho", "4c", 0, 0.1102, 0.25], ["Co", "4c", 0, 0.3195, 0.25], ["Ge", "4c", 0, 0.4555, 0.25], ["Ge", "4c", 0, 0.7493, 0.25]], "relaxed_in": "r²SCAN", "starting_structure": "a calculated one from the Materials Project", "slab": {"atoms": 16, "thickness_A": 16.4, "surface_cell": {"a": 4.09, "b": 4.11, "gamma": 90.0}}}, "ground_state": {"method": "r²SCAN", "program": "our DFT code", "energy_above_hull_meV_per_atom": 15, "magnetic_order_without_4f_moments": "none"}, "notes_on_the_results": {"notes": ["The remaining notes are on the crystal's structure and ground state.", "Another structure of this formula, one built by analogy with a form of HoIrGe₂, in space group Immm, lies 6 meV per atom below the crystal."]}, "run_times": {"this_property": ["The learned potential PET-OMat, first guess at the structure, which DFT may not use (8 atoms): 9 s on 4 vCPUs (Intel Xeon).", "The learned potential PET-OMat, screening and relaxations of candidate slabs, 4 runs (at most 112 atoms): from 24 s (1 face) to 4.7 min (13 faces) on 16 vCPUs (AMD EPYC), summing to 6.4 min.", "Our DFT code, r²SCAN relaxation in a fixed cell, 3 runs (cell with vacuum): from 16 s (16 atoms, 81 k-points, 4 steps) to 44 s (24 atoms, 45 k-points, 5 steps) on 16 vCPUs (AMD EPYC), summing to 1.7 min.", "Our DFT code, r²SCAN single point, 6 runs: from 20 s (8 atoms, 1,568 k-points) to 75 s (24 atoms, 98 k-points, cell with vacuum) on 16 vCPUs (AMD EPYC), summing to 3.6 min.", "Together these used 3.1 vCPU-hours.", "These runs were for 3 cuts of its faces together."]}}